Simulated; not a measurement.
{"formula": "EuSi2", "space_group": "I4_1/amd", "property": "surface energy and work function", "of": {"face": "(0 0 1)", "termination": "half a plane of Si, with half a plane of Si at 1.10 Å and Eu at 2.26 Å beneath it as cut"}, "method": {"name": "r²SCAN on a slab", "program": "dft", "known_error": "In our r²SCAN tests on four faces of Fe and Ni, work functions were 0.25 to 1.0 eV too low, and Fe's mean surface energy matched measurement; other magnets' are untested."}, "notes": ["The slab was started in the crystal's magnetic order, and no other was tried at the face.", "The surface stress is rough: in our test on one face of a metal, it went from 0.8 to 1.9 N/m with the mesh and the thickness.", "The moments are sizes, for each element's outermost atoms, however deep those lie. Each is within a sphere whose radius is about 0.4 of its atom's shortest bond, so a change in that bond at the face changes the value by that alone.", "The cut isn't flat, but goes round some atoms.", "The cut breaks 32.8 Eu–Si (3.10 to 3.24 Å) and 5.5 Si–Si (2.30 Å) bonds per nm², for the two new faces together.", "The slab is bare and stoichiometric. A learned potential (PET-OMat) chose its cut and starting positions, from which r²SCAN relaxed it. A reconstruction may have been missed, and no other thickness was tried.", "The remaining notes are on the crystal's structure and ground state.", "r²SCAN puts Eu's filled 4f levels too high, which narrows the gap of a compound of divalent Eu or closes it, and its volume can be 5% too small. It also binds trivalent Eu too weakly, by about 0.6 eV for each Eu atom beyond its usual error, in our test against measurement.", "r²SCAN can choose the wrong magnetic order in a metal."], "caution": "The crystal's structure or ground state is in some doubt; see the notes after the results.", "values": {"surface_energy_J_per_m2": 1.2, "work_function_eV": 4.73, "tensile_surface_stress_averaged_over_directions_N_per_m": 2.5, "outer_atoms_move_out_from_slab_middle_A": {"Si": 0.19}, "moment_within_spheres_of_topmost_atoms_μB": {"Eu": 6.79}, "their_moment_within_spheres_in_the_crystal_μB": {"Eu": 6.73}}, "structure": {"origin_choice": 2, "cell": {"a": 4.274, "c": 13.635}, "sites": [["Eu", "4a", 0, 0.75, 0.125], ["Si", "8e", 0, 0.25, 0.2906]], "relaxed_in": "r²SCAN", "starting_structure": "a measured one from the Crystallography Open Database", "slab": {"atoms": 24, "thickness_A": 13.6, "surface_cell": {"a": 4.27, "b": 8.55, "gamma": 90.0}}}, "ground_state": {"method": "r²SCAN", "program": "dft", "energy_above_hull_meV_per_atom": 0, "magnetic_order": "antiferromagnetic"}, "notes_on_the_results": {"notes": ["Another cut of this face gives 1.18 J/m².", "The remaining notes are on the crystal's structure and ground state.", "Learned potentials relaxed some other structures of this formula and put them higher, and DFT didn't calculate them, so one may still be lower."]}, "run_times": {"this_property": ["The learned potential PET-OMat, first guess at the structure, which DFT may not use (12 atoms): 7 s on 4 vCPUs (AMD EPYC).", "The learned potential PET-OMat, screening and relaxations of candidate slabs, 3 runs (at most 96 atoms): from 28 s (1 face) to 3.8 min (12 faces) on 16 vCPUs (AMD EPYC), summing to 5.1 min.", "r²SCAN relaxation in a fixed cell, 4 runs (spin-polarised, cell with vacuum): from 62 s (24 atoms, 45 k-points, 5 steps) to 1.7 min (48 atoms, 25 k-points, 4 steps) on 16 vCPUs (AMD EPYC), summing to 5.2 min.", "r²SCAN single point, 8 runs (spin-polarised): from 52 s (12 atoms, 910 k-points) to 2.1 min (24 atoms, 490 k-points) on 16 vCPUs (AMD EPYC), summing to 11 min.", "Together these used 5.7 vCPU-hours.", "These runs were for 4 cuts of its faces together."]}}